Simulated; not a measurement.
{"material": "amorphous Si₆₅Al₂₀Ca₁₅ oxide", "family": "silicate glasses and oxynitrides", "design": {"base": "Si", "second": "Ca", "second_percent": 15, "third": "Al", "third_percent": 20, "fourth": null, "fourth_percent": 0, "nitrogen": 0}, "nominal_atomic_percent": {"Al": 7.27, "Ca": 5.45, "O": 63.64, "Si": 23.64}, "method": "One cell of this glass, which learned potentials quenched from the melt and DFT then relaxed. One cell's values scatter about the glass's. Springs kept the hot anions from pairing. So fast a quench leaves more disorder than a real glass has, and the composition may really crystallise or unmix. VASP then calculated the cells in r²SCAN+rVV10 at one k-point, without spin. A cell counts as relaxed if no force is over 0.15 eV/Å. A learned potential proposes how the ions follow a strain or a field, and directions in which it slides are pinned. That can leave one cell's modulus a fifth too high. The moduli are Voigt's averages, an upper bound. Neighbours are counted within 1.32 times the cation's usual distance to its three nearest anions, and their means are over the cations. The mean bond length averages each kind of bond's median. The formation energy is from the elements' crystals and molecules, whose runs had their own cutoff and k-meshes, with no correction. The electrons' responses are plain r²SCAN's. The spectrum is of independent electrons on a finer mesh, with the empty bands raised by HSE06's shift. Tauc's line is fitted where α is 30,000 to 200,000 per cm, and no gap is given where it ends well below the cells' lowest transitions. The index is at 633 nm, from ε∞ in a finite field, with that spectrum's dispersion.", "check_against_measurements": {"summary": "Against measurements on dense films and bulk glasses of oxides and oxynitrides, this method's mean error, and its root-mean-square error in a change, were: density 1% low and 5% (45 cases); Young's modulus 18% low and 21% (29 cases); index 1% high and 3% (34 cases); dielectric constant κ 3% low and 37% (76 cases); Tauc gap 13% low and 23% (31 cases, and 1 with no value). Over amorphous materials of all sorts, they were 1% high and 2% for 50 bond lengths, and 1% high and 13% for 53 coordination numbers. No formation energy or thermal conductivity was compared.", "properties": {"density": {"bar": "met", "least_change_taken_as_resolved": "12%"}, "Young's modulus": {"bar": "missed, with an error in a change of 21% (23% among films), against a bar of 11% and 64% for predicting no change", "least_change_taken_as_resolved": "26%"}, "refractive index": {"bar": "missed, with an error in a change of 4.1% among films, against a bar of 3.5% and 19% for predicting no change", "least_change_taken_as_resolved": "7%"}, "dielectric constant κ": {"bar": "missed, with an error in a change of 37% (45% among films), against a bar of 15% and 90% for predicting no change", "least_change_taken_as_resolved": "45%"}, "Tauc gap": {"bar": "missed, with an error in a change of 23%, against a bar of 9% and 39% for predicting no change", "least_change_taken_as_resolved": "26%"}, "mean bond length": {"bar": "missed, with an error in a change of 2.7% among films, against a bar of 2% and 22% for predicting no change", "least_change_taken_as_resolved": "4%"}, "mean coordination number": {"bar": "missed, with an error in a change of 13% (15% among films), against a bar of 10% and 69% for predicting no change", "least_change_taken_as_resolved": "17%"}}}, "atoms_in_the_cell": {"Al": 8, "Ca": 5, "O": 65, "Si": 24}, "density_g_per_cm3": 2.467, "youngs_modulus_gpa": 76.459, "mean_coordination": 4.297, "mean_bond_length_angstrom": 1.804, "formation_energy_ev_per_atom": -3.084, "static_dielectric_constant": 5.89, "refractive_index": 1.532, "tauc_gap_ev": 6.823, "bulk_modulus_gpa": 50.328, "shear_modulus_gpa": 30.662, "electronic_dielectric_constant": 2.319, "hse06_gap_between_levels_at_gamma_ev": 5.45, "failures": [], "structure_from_the_learned_potential": {"cubic_cell_side_angstrom": 11.302, "positions_angstrom": {"Al": [[3.331, 9.884, 10.819], [5.384, 7.974, 7.125], [7.484, 5.316, 5.062], [7.146, 7.747, 0.57], [8.963, 9.253, 9.733], [9.488, 6.583, 0.305], [10.739, 7.137, 8.359], [8.547, 2.366, 1.835]], "Ca": [[6.106, 7.932, 4.07], [10.07, 4.842, 2.811], [9.834, 1.528, 9.098], [4.085, 3.719, 5.304], [1.652, 4.392, 8.131]], "O": [[10.714, 3.563, 9.27], [8.176, 10.767, 6.479], [8.022, 3.973, 2.216], [5.747, 4.812, 1.19], [10.184, 6.422, 6.855], [9.953, 10.995, 4.416], [2.412, 8.918, 9.718], [11.17, 9.151, 2.991], [8.101, 6.957, 5.251], [8.955, 4.319, 4.947], [10.588, 2.436, 5.909], [1.019, 4.716, 10.928], [10.381, 6.22, 9.886], [6.211, 0.764, 9.518], [5.66, 0.246, 7.01], [1.303, 0.644, 5.877], [9.764, 4.752, 0.379], [9.881, 8.824, 5.74], [7.372, 1.349, 2.558], [1.071, 2.436, 3.903], [3.726, 1.188, 8.475], [8.414, 2.986, 7.3], [7.348, 9.645, 9.161], [4.749, 5.146, 10.01], [3.344, 4.035, 0.619], [2.674, 0.196, 10.725], [5.544, 2.359, 4.359], [10.558, 11.054, 7.091], [6.482, 11.14, 4.508], [2.339, 7.134, 5.247], [9.551, 10.817, 10.381], [3.907, 6.645, 0.727], [3.374, 9.215, 1.105], [5.732, 2.718, 7.826], [8.098, 1.84, 4.99], [10.519, 6.832, 4.187], [5.969, 6.929, 8.275], [6.124, 9.164, 6.137], [4.978, 9.844, 10.25], [3.326, 5.266, 7.037], [3.534, 7.977, 7.457], [5.868, 8.244, 1.65], [6.716, 6.639, 10.664], [1.57, 9.686, 7.323], [1.201, 7.111, 8.183], [1.466, 6.972, 2.836], [3.94, 7.647, 3.172], [1.845, 3.158, 6.319], [6.528, 4.574, 6.283], [1.225, 2.573, 1.243], [7.114, 4.665, 8.905], [4.928, 6.937, 5.742], [2.165, 2.668, 9.983], [1.116, 0.742, 8.566], [10.086, 8.662, 8.637], [10.202, 2.577, 2.504], [7.202, 10.677, 0.242], [6.553, 5.627, 3.601], [8.742, 8.188, 11.19], [8.841, 1.588, 0.284], [0.342, 0.354, 2.456], [9.326, 10.667, 1.805], [3.25, 5.117, 3.801], [7.954, 6.443, 1.566], [10.583, 6.915, 1.621]], "Si": [[10.497, 10.61, 2.925], [4.443, 5.182, 0.313], [9.036, 2.89, 5.736], [10.747, 4.675, 10.403], [4.233, 7.986, 1.588], [6.999, 5.185, 2.108], [9.675, 7.231, 5.574], [0.399, 1.962, 2.505], [6.961, 3.751, 7.586], [6.773, 1.43, 4.045], [11.28, 7.561, 2.899], [9.631, 10.394, 5.905], [2.759, 6.601, 3.739], [3.432, 6.662, 6.335], [2.117, 8.445, 8.257], [8.722, 11.27, 0.411], [6.121, 5.865, 9.429], [6.395, 10.531, 10.106], [1.944, 3.466, 0.109], [0.886, 11.128, 7.209], [0.883, 2.202, 5.513], [2.453, 1.131, 9.482], [6.616, 10.691, 6.05], [5.328, 1.219, 8.242]]}}, "structure_relaxed_by_dft": {"cubic_cell_side_angstrom": 11.277, "positions_angstrom": {"Al": [[3.309, 9.865, 10.81], [5.383, 7.957, 7.112], [7.451, 5.318, 5.059], [7.138, 7.743, 0.578], [8.944, 9.224, 9.7], [9.465, 6.56, 0.301], [10.709, 7.11, 8.334], [8.526, 2.365, 1.82]], "Ca": [[6.097, 7.938, 4.063], [10.047, 4.827, 2.818], [9.818, 1.5, 9.042], [4.059, 3.694, 5.285], [1.653, 4.412, 8.112]], "O": [[10.681, 3.532, 9.242], [8.16, 10.752, 6.461], [8.005, 3.962, 2.232], [5.735, 4.795, 1.183], [10.167, 6.39, 6.832], [9.933, 10.975, 4.402], [2.4, 8.886, 9.713], [11.152, 9.127, 2.98], [8.077, 6.956, 5.239], [8.928, 4.324, 4.945], [10.559, 2.417, 5.895], [1.005, 4.712, 10.893], [10.343, 6.194, 9.855], [6.208, 0.761, 9.499], [5.647, 0.264, 6.989], [1.308, 0.639, 5.858], [9.728, 4.725, 0.38], [9.871, 8.805, 5.729], [7.347, 1.342, 2.531], [1.07, 2.444, 3.899], [3.714, 1.167, 8.462], [8.386, 2.966, 7.282], [7.324, 9.61, 9.133], [4.734, 5.141, 9.978], [3.328, 4.044, 0.625], [2.641, 0.194, 10.716], [5.537, 2.368, 4.353], [10.538, 11.03, 7.081], [6.467, 11.119, 4.488], [2.332, 7.115, 5.243], [9.524, 10.787, 10.343], [3.904, 6.647, 0.721], [3.358, 9.21, 1.127], [5.712, 2.728, 7.839], [8.087, 1.833, 4.958], [10.493, 6.812, 4.17], [5.993, 6.893, 8.229], [6.11, 9.153, 6.128], [4.95, 9.826, 10.225], [3.342, 5.24, 7.021], [3.539, 7.947, 7.456], [5.862, 8.242, 1.659], [6.67, 6.653, 10.649], [1.581, 9.656, 7.308], [1.2, 7.078, 8.164], [1.472, 6.95, 2.82], [3.94, 7.627, 3.176], [1.833, 3.155, 6.322], [6.514, 4.575, 6.289], [1.215, 2.574, 1.235], [7.121, 4.649, 8.919], [4.927, 6.93, 5.723], [2.164, 2.67, 9.96], [1.111, 0.742, 8.546], [10.066, 8.638, 8.602], [10.174, 2.563, 2.5], [7.186, 10.637, 0.242], [6.529, 5.629, 3.596], [8.728, 8.167, 11.16], [8.819, 1.589, 0.27], [0.361, 0.352, 2.449], [9.312, 10.638, 1.795], [3.237, 5.096, 3.793], [7.937, 6.425, 1.556], [10.561, 6.887, 1.611]], "Si": [[10.485, 10.589, 2.914], [4.432, 5.179, 0.309], [9.011, 2.885, 5.719], [10.706, 4.648, 10.372], [4.226, 7.981, 1.594], [6.979, 5.173, 2.11], [9.656, 7.214, 5.558], [0.402, 1.961, 2.501], [6.947, 3.747, 7.589], [6.756, 1.431, 4.021], [11.261, 7.539, 2.883], [9.615, 10.374, 5.891], [2.758, 6.584, 3.734], [3.436, 6.64, 6.323], [2.118, 8.414, 8.247], [8.704, 11.245, 0.404], [6.114, 5.856, 9.41], [6.374, 10.501, 10.082], [1.937, 3.47, 0.106], [0.893, 11.098, 7.192], [0.881, 2.196, 5.506], [2.441, 1.13, 9.468], [6.6, 10.678, 6.033], [5.314, 1.223, 8.231]]}}, "run_times": ["melt and quench on the learned potential PET-MAD-S 1.6 (with VASP's single points, to correct its pressure), 6 runs (99 to 104 atoms): 6,568 to 9,669 s each on 4 vCPUs (AMD EPYC).", "r²SCAN+rVV10 relaxation in VASP, 6 runs (99 to 104 atoms): 301 to 1,063 s each on 16 vCPUs (AMD EPYC, Intel Xeon).", "r²SCAN response to a field in VASP, 4 runs (99 to 104 atoms): 768 to 3,261 s each on 16 vCPUs (AMD EPYC, Intel Xeon).", "r²SCAN response to a field in VASP (again, by damped steps, as the Born charges had missed their sum rule) (102 atoms): 1,684 s on 16 vCPUs (Intel Xeon).", "r²SCAN+rVV10 force constants in VASP, 4 runs (99 to 104 atoms): 548 to 1,252 s each on 16 vCPUs (AMD EPYC, Intel Xeon).", "r²SCAN+rVV10 elastic constants in VASP, 5 runs (99 to 104 atoms): 828 to 1,751 s each on 16 vCPUs (AMD EPYC, Intel Xeon).", "HSE06 levels in VASP, 4 runs (99 to 104 atoms): 127 to 315 s each on 16 vCPUs (AMD EPYC, Intel Xeon).", "r²SCAN optical spectrum in VASP, 4 runs (99 to 104 atoms): 637 to 753 s each on 16 vCPUs (AMD EPYC).", "r²SCAN+rVV10 elastic constants in VASP, with no result: 1,093 s on 16 vCPUs (AMD EPYC)."]}